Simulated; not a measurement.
{"formula": "BaMg4Ge3", "space_group": "P4/mmm", "property": "Seebeck coefficient against doping and temperature", "of": {"carriers": "electrons"}, "method": {"name": "Boltzmann equation at a constant relaxation time, on HSE06's bands with spin–orbit coupling, as our own script fitted them to its levels and r²SCAN's", "program": "The DFT code and BoltzTraP2 26.3.1", "known_error": "In our tests on five undoped semimetals at 300 K, it had the wrong sign in two, and missed the measured coefficients by 8 to 79 μV/K, while it gave another, Fe₂VAl, a false gap of about 1 eV. In later tests with the DFT code on ScAs and WSi₂, whose bands overlap by over 1 eV, it had the right signs, and missed their small coefficients by up to 7 μV/K. Our only test on a doped crystal whose bands overlap by over 0.1 eV in r²SCAN was Cu₃SbSe₄, which is really a semiconductor, and there it missed measured coefficients by up to 370 μV/K. Our checks add no k-points between the lines that a note describes, so a value can occasionally be off by several times what they show, above all where many bands cross near an edge, as in a supercell."}, "notes": ["Each mass is that of one parabolic band with as many electrons and the same conductivity or Seebeck coefficient. Those are of the electrons alone, and count the undoped crystal's own among them.", "The values without an axis are for grains of all orientations side by side.", "While one sign of carrier conducts, the coefficient depends on how the relaxation time changes with energy, and not on its length. The second set of values has scattering in proportion to the density of states, which in doped crystals missed measurements by more, nearly always falling short, and sometimes had the wrong sign. Among undoped semimetals it had the measured sign in CoSi, NbP, NbAs, TaAs and ScAs, but on r²SCAN's bands not in Fe₂VAl.", "Doping only moves the Fermi level in the static crystal's bands, which is crude at 10²¹ per cm³. Phonon drag and polarons are left out, and whether the crystal can be so doped or so heated isn't calculated."], "caution": "Some of these results are doubtful; see the notes after them.", "structure": {"cell": {"a": 4.63, "c": 8.735}, "sites": [["Ba", "1a", 0, 0, 0], ["Mg", "4i", 0, 0.5, 0.3192], ["Ge", "1b", 0, 0, 0.5], ["Ge", "2h", 0.5, 0.5, 0.1482]], "relaxed_in": "r²SCAN", "starting_structure": "a measured one from the Crystallography Open Database"}, "values": {"net_doping_per_cm3": [1e+18, 1e+19, 1e+20, 1e+21], "seebeck_coefficient_microvolt_per_K": {"300 K": [37, 34, -12, -21], "600 K": [37, 33, -11, -41], "900 K": [31, 27, -7, -59]}, "seebeck_coefficient_with_scattering_by_density_of_states_microvolt_per_K": {"300 K": [-39, -42, -45, -4], "600 K": [-48, -49, -48, -7], "900 K": [-50, -50, -50, -12]}, "seebeck_coefficient_by_axis_microvolt_per_K": {"a": {"300 K": [43, 39, -13, -21], "600 K": [43, 39, -11, -41], "900 K": [36, 33, -6, -60]}, "c": {"300 K": [null, null, null, null], "600 K": [20, 17, null, null], "900 K": [16, 14, -11, -56]}}, "conductivity_over_relaxation_time_1e18_per_ohm_m_s": {"300 K": [16, 16, 15, 80], "600 K": [20, 20, 20, 79], "900 K": [27, 27, 27, 78]}, "conductivity_over_relaxation_time_by_axis_1e18_per_ohm_m_s": {"a": {"300 K": [17, 16, 15, 92], "600 K": [22, 22, 21, 91], "900 K": [29, 29, 29, 90]}, "c": {"300 K": [null, null, null, null], "600 K": [18, 18, 18, null], "900 K": [22, 22, 22, 55]}}, "undoped_seebeck_coefficient_microvolt_per_K": {"300 K": 37, "600 K": 37, "900 K": 31}, "undoped_seebeck_coefficient_with_scattering_by_density_of_states_microvolt_per_K": {"300 K": -38, "600 K": -48, "900 K": -50}, "undoped_seebeck_coefficient_by_axis_microvolt_per_K": {"a": {"300 K": 43, "600 K": 44, "900 K": 37}, "c": {"300 K": null, "600 K": 20, "900 K": 16}}, "undoped_conductivity_over_relaxation_time_1e18_per_ohm_m_s": {"300 K": 16, "600 K": 21, "900 K": 27}, "undoped_conductivity_over_relaxation_time_by_axis_1e18_per_ohm_m_s": {"a": {"300 K": 17, "600 K": 22, "900 K": 30}, "c": {"300 K": null, "600 K": 18, "900 K": 22}}, "undoped_carriers_of_each_sign_per_cm3": {"300 K": 7.6e+19, "600 K": 1.1e+20, "900 K": 1.5e+20}, "fermi_level_above_the_conduction_band_bottom_eV": {"300 K": [0.26, 0.26, 0.31, 0.73], "600 K": [0.28, 0.28, 0.32, 0.72], "900 K": [0.3, 0.31, 0.34, 0.71]}, "conductivity_mass_in_electron_masses": {"300 K": [0.24, 0.24, 0.25, 0.35], "600 K": [0.26, 0.26, 0.27, 0.35], "900 K": [0.28, 0.28, 0.28, 0.36]}, "seebeck_mass_in_electron_masses": {"300 K": [0.35, 0.36, 0.41, 0.69], "600 K": [0.4, 0.41, 0.44, 0.68], "900 K": [0.46, 0.46, 0.49, 0.68]}, "highest_power_factor_over_relaxation_time_1e10_W_per_m_K2_s": {"300 K": null, "600 K": 13, "900 K": 28}, "doping_at_that_power_factor_per_cm3": {"300 K": null, "600 K": 1e+21, "900 K": 1e+21}, "seebeck_coefficient_at_that_power_factor_microvolt_per_K": {"300 K": null, "600 K": -41, "900 K": -59}, "overlap_of_these_bands_eV": 0.31}, "ground_state": {"method": "r²SCAN", "program": "dft", "energy_above_hull_meV_per_atom": 0, "magnetic_order": "none"}, "notes_on_the_results": {"notes": ["The bands are r²SCAN's, corrected by a fit to HSE06's own levels at 73 k-points. Near the edges the fit misses a point that is left out of it by about 8 meV, on average.", "The bands have an overlap of 0.31 eV, against an overlap of 0.38 eV in r²SCAN with spin–orbit coupling. A narrow gap or an overlap can change much with the method, and these results with it. HSE06 was made self-consistent on a thin k-mesh, which can widen a narrow gap by about 0.05 eV.", "Within 0.3 eV of their bottom, the conduction bands have minima at A (one valley) and at Γ (one valley, 0.21 eV higher). Valleys with a barrier of under 15 meV between them count as one. Where two bands cross, the interpolation can make the crossing look like a valley.", "The sums count the calculated bands' states within 1.2 eV of the band edges, with BoltzTraP2's limit on the Fermi function's argument (fd._FD_XMAX) set to 60. For the second set, our script finds the mean squared velocity at each energy in bins of 0.005 meV, on up to eight randomly shifted k-meshes.", "BoltzTraP2 interpolated the bands from 1,546 k-points that symmetry leaves distinct, and misses further points near the edges by about 1 meV. The crystal's lattice planes lie up to 8.7 Å apart, so each k-point near a band edge was put on a line of 12 across the zone, at right angles to those planes. As a check, the sums were repeated with lines of half as many, and with a Fourier series that is smoother from one line to the next, and on a coarser mesh of the interpolated bands, each time with other random shifts. That changes the given tables of Seebeck coefficients and conductivities by 5% or less, with a coefficient's size taken as at least 86 μV/K and at most 500. Any that it changes by over 5%, or doesn't give, is null, as is an axis's coefficient wherever its conductivity is. So is any mass or power factor that rests on one, or itself changes by over 10%, or whose best doping isn't settled.", "If the real crystal has a gap, even HSE06 may leave it too narrow or closed, since the structure was relaxed without one, which can move the bonds that set it.", "The undoped crystal's own electrons and holes change the coefficient by 10 μV/K or more up to 10²⁰ per cm³ at 300 K, up to 10²⁰ at 600 K and up to 10²⁰ at 900 K, and the second set's often at heavier doping and lower temperature too. Those values, of which some even have their sign reversed, hang on the overlap, and on giving electrons and holes the same relaxation time.", "The undoped values hang on the overlap, and the coefficient above all on the assumption that electrons and holes have the same relaxation time. At 300, 600 and 900 K the two sets disagree even in its sign, so the bands alone don't settle it.", "The highest power factor is sought among the dopings of 10¹⁷ to 10²¹ per cm³ that give the coefficient the carriers' own sign, and leave the Fermi level within 0.5 eV of the overlap. At 900 K it is still rising at one of those limits. At 600 and 900 K its coefficient is under 100 μV/K in size, so the carriers' own conduction of heat would leave a poor thermoelectric."]}, "run_times": {"this_property": ["r²SCAN+SOC single point with band energies, 15 runs (8 atoms, 294 k-points): from 10 s (bands at 6 k-points) to 1.9 min (bands at 155 k-points) on 16 vCPUs, summing to 10 min.", "Gaussian-process model of a hybrid's correction to the bands, 4 runs: 1 to 2 s each on 4 vCPUs (AMD EPYC), summing to 7 s.", "HSE06+SOC single point with band energies, 3 runs (8 atoms, 18 k-points, light settings): from 98 s (bands at 20 k-points) to 1.9 min (bands at 27 k-points) on 16 vCPUs (AMD EPYC), summing to 5.2 min.", "BoltzTraP2, band interpolation and Boltzmann transport, 4 runs (8 atoms, 8 bands): from 24 s to 55 s (both of those: 1,546 irreducible k-points) on 4 vCPUs (AMD EPYC), summing to 2.9 min.", "BoltzTraP2, band interpolation and search for valleys (8 atoms, 8 bands, 623 irreducible k-points): 14 s on 4 vCPUs (AMD EPYC).", "Together these used 4.2 vCPU-hours."]}}